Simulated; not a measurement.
{"formula": "SrFe3(P2O7)2", "space_group": "P2_1/c", "property": "altermagnetism and spin splitting", "method": {"name": "r²SCAN+U (U = 2.5 eV on Fe)", "program": "dft", "known_error": "Its classing of a given order agreed with a second analysis for all 137 antiferromagnets in our tests, and r²SCAN overstated the largest splitting by 40% in the one metal that we set against photoemission (Yang et al., arXiv:2405.12575)."}, "notes": ["A mean splitting is over a k-mesh with points where symmetry allows no splitting, which in our tests made it typically 5% too low, and can hide most of a small one.", "The search can miss an order that alternates from cell to cell, which would be no altermagnet. In our tests on 166 altermagnets that such a search had put below all other sorts of order, a missed one cut that lead by over 25% in a quarter of them, and lay below the altermagnet in two.", "The remaining notes are on the crystal's structure and ground state.", "In our tests on oxides, the gap in r²SCAN with a U missed measured ones by 0.5 eV on average, and was about as often too wide as too narrow.", "r²SCAN+U can choose the wrong magnetic order, or give one to a crystal that really has none."], "caution": "Some of these results are doubtful; see the notes after them.", "values": {"is_altermagnet": true, "largest_spin_moment_within_a_sphere_μB": 3.5, "wave_type": "d", "mean_splitting_in_the_top_1_eV_of_filled_states_eV": 0.003, "mean_splitting_in_the_bottom_1_eV_of_empty_states_eV": 0.005, "largest_splitting_in_those_filled_states_eV": 0.013, "is_clearly_below_other_sorts_of_order": false, "best_other_order_less_best_altermagnet_meV_per_magnetic_atom": 0.4}, "structure": {"cell": {"a": 7.569, "b": 7.756, "c": 9.605, "beta": 112.14}, "sites": [["Sr", "2a", 0, 0, 0], ["Fe", "2b", 0.5, 0, 0], ["Fe", "4e", 0.3104, 0.1236, 0.4715], ["P", "4e", 0.1026, 0.0544, 0.7033], ["P", "4e", 0.3875, 0.7048, 0.1932], ["O", "4e", 0.0971, 0.5108, 0.8049], ["O", "4e", 0.1171, 0.1789, 0.5876], ["O", "4e", 0.184, 0.6302, 0.1794], ["O", "4e", 0.2245, 0.1116, 0.865], ["O", "4e", 0.3416, 0.6246, 0.6099], ["O", "4e", 0.4713, 0.578, 0.1141], ["O", "4e", 0.5002, 0.7163, 0.3618]], "relaxed_in": "r²SCAN+U (U = 2.5 eV on Fe)", "starting_structure": "a calculated one from the Materials Project"}, "ground_state": {"method": "r²SCAN+U", "program": "dft", "energy_above_hull_meV_per_atom": 0, "magnetic_order": "antiferromagnetic"}, "notes_on_the_results": {"notes": ["In the calculated order, spins are parallel out to 3.32 Å, and opposed in all of the Fe1–Fe2 pairs at 4.82 Å and in none at 5.02 Å. An element's sites are numbered as they come in the structure. The real crystal's pattern can be another.", "It is an altermagnet, of d-wave type. No translation or inversion takes one spin's atoms to the other's, but a twofold screw rotation does. So the two spins' bands are split, with a sign that changes across two surfaces through Γ. Of the orders that were searched, the best that isn't an altermagnet lies within 0.5 meV per Fe of it, which is too close to rank. That compares the best order of each sort on the structure and k-points of the search's rougher runs, and so leaves out what each gains by relaxing. Some planes of its magnetic atoms lie 4.4 Å apart, and with the spins reversed in every other period across those it would be no altermagnet. With no atom moved, that order lies within 0.5 meV per Fe of it, which is too close to rank. The energy that is given for the best other order counts that one too.", "The splittings leave out spin–orbit coupling, and are between each band and the same band of the other spin at its k-point. The largest splitting found in the top 1 eV of the filled states is 0.013 eV, between −0.17 and −0.16 eV from the valence top, at a point near k = (0.33, 0.2, 0). Bands are paired in order of energy, which understates a splitting where they cross. Here k is in the reciprocal axes of the conventional cell."]}, "run_times": {"this_property": ["r²SCAN+U single point, 2 runs (spin-polarised): 23 s (44 atoms, 24 k-points) and 30 s (88 atoms, 12 k-points) on 16 vCPUs (AMD EPYC)."]}}